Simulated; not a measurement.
{"material": "amorphous SiO₂/largely crystalline HfO₂ with an oxide layer of Tb", "family": "dipole layers between amorphous silica and largely crystalline hafnia", "design": {"dopant": "Tb", "codopant": null, "share": 50}, "added_cations_1e14_per_cm2": {"Tb": 7.26}, "method": "Learned potentials made this structure. NEP89 quenched the two films, and PET-MAD relaxed them, and then, with every mass set to 25 u, melted the middle of the stack at 5000 K, held it at 3200 K for 4.5 ps, cooled it to 1400 K in 9 ps and then to 100 K, and relaxed it. r²SCAN in our DFT code at 500 eV (PAW, Γ point, dipole correction) then relaxed it for up to 12 steps, towards 0.12 eV/Å. Atoms tagged 0 stayed where the potentials put them, and those tagged 2 moved as one body. The undoped stacks' and crystalline oxides' values were calculated beforehand in our DFT code, with the same PAW files. A threshold shift is the vacuum step of a blank, which is the same stack with a layer of HfO₂, less this stack's. The learned potential is poor for open 4f shells, so it melted Y in place of Tb, and only the DFT relaxation tells the two apart. There Tb is trivalent, with its 4f electrons held in the core, so their levels are left out of the gap.", "check_against_measurements": "This method missed its check: for six elements, differences between mean shifts were 0.32 V off, where 0.25 was allowed and predicting no change gives 0.44. That supports a large change's direction, and not its size. The other quantities are unchecked. No measured shift was compared for Tb.", "limits": "There is no silicon channel, gate metal or fixed charge, and the layer was put at the interface by hand. The potentials have no explicit long-range electrostatics. PET-MAD's energies favour large dipoles more than r²SCAN's do, so it probably exaggerates differences between layers. The slab's free faces can set its gap. The melt's height is fixed by an assumed volume for each oxide, which the added thickness mostly repeats.", "note": "This is one small glass. Its step scatters from glass to glass by 0.6 to 1.2 V, depending on the layer, so only the mean of many is a prediction. A state's shares are as our DFT code divides it among the atoms, and another division would give other shares.", "caution": "Some of these results are doubtful; see the notes after them.", "zero_of_the_shifts": "The blank only adds HfO₂ to HfO₂, which should shift nothing, yet its vacuum step lies 0.26 ± 0.05 V from that of the stack with no layer, for an unknown cause. So the zero of these shifts is unsure by about that much, and those from the blank were mostly more negative than the measured ones.", "threshold_shift_of_all_cells_V": {"mean": -0.387, "standard_error": 0.08, "cells": 128, "mean_from_the_stack_with_no_layer": -0.123}, "r2SCAN": {"vacuum_step_hafnia_less_silica_eV": -0.576, "slab_gap_eV": 4.545, "highest_filled_state_shares": {"O": 0.94, "Si": 0.01, "Hf": 0.01, "Tb": 0.05}, "lowest_empty_state_shares": {"O": 0.45, "Si": 0.01, "Hf": 0.44, "Tb": 0.09}, "threshold_shift_V": -0.842, "largest_force_left_eV_per_angstrom": 0.101, "dopants": {"Tb": {"effective_coordination_number": 5.7, "oxygen_bond_angstrom": 2.294, "share_of_its_oxygens_on_Si": 0.55, "share_of_its_oxygens_on_Hf": 0.52}}, "Si_O_Si_bridges": 41, "oxygens_on_one_Si": 14, "O_O_bonds": 0}, "structure_from_the_learned_potentials": {"cell_angstrom": [10.5, 10.5, 29.0], "elements": "O O O O O O Si O O O O O Si Si O O Si O O Si O O Si Si O O O Si O Si Si O O O O O Si O O O Si O O Si Si Si O Si Si Si Si Si O O Si Si O O O O O Si O O Si O O O O O O O Hf O Hf Hf O Hf Hf Hf O Hf O O O O O O O Hf Hf O Hf Hf O O O O Hf O O O Hf O O O O Hf O O O O O Hf O O O Hf Hf Hf O Hf O O O Hf Hf O O O O O O O O O O Hf Hf O O O Hf O O Tb Tb Tb O O O O Tb O O O O O Tb Tb Tb O Tb O", "tags": "11011101000011110100001111110101011001101010001011111001111110011000000121112121222212212121211121221121211211122111211112222122112212222121112211111111111111111111", "positions_angstrom": [[9.087, 3.471, 11.591], [3.045, 10.245, 12.923], [5.738, 10.232, 6.15], [4.68, 5.684, 13.926], [2.867, 4.855, 12.177], [4.273, 0.606, 10.648], [6.43, 6.566, 7.378], [0.259, 5.255, 12.197], [1.25, 0.537, 7.263], [0.655, 1.933, 5.143], [3.642, 8.702, 6.588], [6.142, 5.999, 8.9], [1.318, 2.692, 14.843], [5.236, 6.94, 9.874], [10.078, 1.28, 8.87], [5.578, 9.579, 12.458], [0.728, 7.141, 7.779], [2.194, 1.664, 9.378], [9.621, 7.134, 5.232], [8.644, 1.46, 8.117], [10.139, 5.967, 7.537], [3.02, 0.403, 5.47], [4.466, 5.169, 12.405], [9.513, 10.015, 11.945], [6.793, 7.326, 13.054], [0.228, 9.186, 11.193], [6.845, 7.088, 18.347], [9.956, 3.971, 12.872], [0.461, 9.756, 5.037], [6.697, 8.492, 11.975], [0.999, 1.764, 8.3], [4.729, 6.169, 11.171], [2.16, 6.698, 7.127], [0.903, 7.354, 9.354], [9.287, 0.928, 11.25], [4.944, 6.432, 6.664], [1.363, 0.512, 5.646], [7.912, 2.278, 9.375], [8.154, 9.179, 11.809], [7.773, 0.113, 7.891], [3.231, 0.386, 9.436], [8.379, 9.39, 5.721], [4.872, 1.426, 13.167], [7.14, 9.61, 6.778], [4.124, 10.233, 6.527], [3.674, 7.267, 7.299], [0.51, 2.824, 13.412], [10.28, 2.947, 6.127], [1.699, 5.911, 12.458], [6.467, 9.729, 16.286], [1.408, 8.402, 10.437], [8.317, 2.181, 10.974], [7.022, 1.958, 11.921], [0.056, 8.493, 7.184], [9.87, 8.713, 5.731], [4.425, 0.161, 12.195], [10.147, 10.171, 13.412], [1.939, 7.399, 11.673], [5.298, 3.824, 12.155], [6.966, 9.815, 17.883], [6.518, 3.081, 14.426], [9.252, 5.818, 6.18], [8.962, 2.128, 6.665], [6.165, 8.127, 10.456], [5.997, 2.628, 12.979], [9.746, 4.379, 5.536], [3.961, 7.389, 8.894], [6.796, 8.162, 7.441], [7.65, 5.815, 6.586], [4.055, 0.388, 8.021], [0.745, 3.134, 7.443], [2.424, 9.498, 9.81], [5.139, 6.8, 22.432], [10.376, 4.694, 18.227], [3.489, 7.987, 16.679], [8.568, 5.844, 18.496], [5.138, 2.916, 23.906], [6.882, 8.454, 19.815], [3.388, 4.212, 23.536], [1.554, 0.622, 18.6], [1.639, 2.916, 23.908], [6.89, 9.463, 23.533], [10.389, 0.433, 22.147], [6.888, 2.962, 21.951], [3.465, 7.119, 18.566], [5.141, 8.168, 23.904], [5.138, 0.108, 23.958], [5.457, 0.515, 16.131], [3.386, 2.961, 21.951], [1.598, 5.822, 18.627], [3.388, 9.462, 23.533], [8.596, 9.648, 19.861], [6.886, 4.212, 23.536], [10.356, 3.314, 19.861], [10.464, 8.13, 15.115], [1.639, 4.346, 20.08], [3.388, 0.434, 22.144], [6.846, 4.517, 18.117], [8.636, 6.798, 22.434], [10.392, 8.213, 21.947], [1.587, 9.636, 19.985], [8.649, 1.868, 20.278], [10.389, 9.46, 23.535], [1.031, 4.029, 15.713], [3.39, 5.685, 22.147], [3.324, 4.582, 18.157], [5.079, 1.879, 20.285], [1.638, 6.798, 22.431], [1.676, 1.795, 20.298], [10.448, 1.914, 18.437], [8.586, 4.4, 19.995], [8.639, 8.167, 23.905], [8.638, 0.109, 23.963], [6.854, 3.236, 19.846], [3.198, 1.817, 18.21], [2.003, 6.488, 16.627], [10.389, 2.96, 21.954], [8.667, 0.767, 18.487], [10.314, 8.488, 19.728], [3.354, 3.188, 19.784], [10.373, 9.939, 17.971], [5.14, 1.549, 22.433], [3.39, 8.211, 21.949], [1.638, 5.358, 23.959], [5.138, 5.358, 23.96], [5.172, 5.775, 18.585], [1.638, 1.548, 22.435], [8.64, 2.917, 23.908], [6.94, 1.929, 18.345], [5.201, 7.05, 20.322], [8.635, 5.358, 23.962], [6.887, 5.684, 22.146], [1.56, 7.098, 20.252], [6.892, 8.213, 21.948], [1.638, 8.166, 23.902], [6.891, 0.436, 22.145], [1.639, 0.108, 23.961], [3.386, 8.553, 19.931], [10.387, 4.212, 23.537], [5.402, 8.485, 16.089], [5.147, 9.565, 19.931], [8.638, 7.114, 20.246], [8.64, 1.55, 22.437], [10.386, 5.684, 22.148], [7.686, 9.279, 15.365], [10.446, 6.068, 15.614], [6.527, 6.805, 15.088], [7.947, 3.383, 15.953], [2.707, 9.153, 15.319], [10.3, 7.146, 18.227], [1.778, 6.387, 14.002], [8.328, 5.75, 16.353], [1.437, 8.702, 13.635], [4.79, 6.13, 16.521], [9.154, 4.449, 14.197], [8.69, 1.384, 16.468], [1.209, 1.183, 15.487], [3.231, 9.622, 17.986], [3.526, 0.717, 14.976], [5.096, 0.671, 18.439], [9.762, 10.14, 15.582], [2.966, 2.831, 14.671], [3.216, 4.889, 15.543], [5.097, 4.345, 20.019]]}, "structure_after_r2SCAN": {"cell_angstrom": [10.5, 10.5, 29.0], "elements": "O O O O O O Si O O O O O Si Si O O Si O O Si O O Si Si O O O Si O Si Si O O O O O Si O O O Si O O Si Si Si O Si Si Si Si Si O O Si Si O O O O O Si O O Si O O O O O O O Hf O Hf Hf O Hf Hf Hf O Hf O O O O O O O Hf Hf O Hf Hf O O O O Hf O O O Hf O O O O Hf O O O O O Hf O O O Hf Hf Hf O Hf O O O Hf Hf O O O O O O O O O O Hf Hf O O O Hf O O Tb Tb Tb O O O O Tb O O O O O Tb Tb Tb O Tb O", "tags": "11011101000011110100001111110101011001101010001011111001111110011000000121112121222212212121211121221121211211122111211112222122112212222121112211111111111111111111", "positions_angstrom": [[8.793, 3.637, 11.61], [2.911, 10.26, 12.864], [5.738, 10.232, 6.15], [4.462, 5.841, 13.905], [2.643, 5.061, 12.132], [4.228, 0.559, 10.608], [6.43, 6.566, 7.378], [0.032, 5.402, 12.147], [1.25, 0.537, 7.263], [0.655, 1.933, 5.143], [3.642, 8.702, 6.588], [6.142, 5.999, 8.9], [0.985, 3.104, 14.97], [5.23, 6.963, 9.871], [10.076, 1.262, 8.861], [5.489, 9.637, 12.449], [0.728, 7.141, 7.779], [2.197, 1.703, 9.363], [9.621, 7.134, 5.232], [8.644, 1.46, 8.117], [10.139, 5.967, 7.537], [3.02, 0.403, 5.47], [4.249, 5.312, 12.398], [9.36, 10.256, 11.844], [6.746, 7.448, 13.023], [0.096, 9.386, 11.131], [6.305, 7.931, 18.024], [9.66, 4.193, 12.873], [0.461, 9.756, 5.037], [6.632, 8.588, 11.93], [0.999, 1.764, 8.3], [4.642, 6.302, 11.186], [2.16, 6.698, 7.127], [0.803, 7.409, 9.349], [9.082, 1.132, 11.121], [4.944, 6.432, 6.664], [1.363, 0.512, 5.646], [7.894, 2.436, 9.225], [8.055, 9.343, 11.752], [7.773, 0.113, 7.891], [3.194, 0.398, 9.402], [8.379, 9.39, 5.721], [4.654, 1.523, 13.041], [7.14, 9.61, 6.778], [4.124, 10.233, 6.527], [3.674, 7.267, 7.299], [0.163, 3.06, 13.534], [10.28, 2.947, 6.127], [1.462, 6.086, 12.414], [5.979, 10.453, 16.07], [1.256, 8.528, 10.387], [8.108, 2.373, 10.856], [6.708, 2.088, 11.599], [0.056, 8.493, 7.184], [9.87, 8.713, 5.731], [4.3, 0.168, 12.169], [9.974, 10.555, 13.295], [1.738, 7.553, 11.633], [4.944, 3.919, 12.015], [6.403, 10.573, 17.681], [6.402, 3.208, 14.081], [9.252, 5.818, 6.18], [8.962, 2.128, 6.665], [6.153, 8.178, 10.409], [5.742, 2.732, 12.73], [9.746, 4.379, 5.536], [3.961, 7.389, 8.894], [6.796, 8.162, 7.441], [7.65, 5.815, 6.586], [4.055, 0.388, 8.021], [0.745, 3.134, 7.443], [2.312, 9.55, 9.721], [4.572, 7.695, 22.167], [9.838, 5.502, 17.934], [2.95, 8.671, 16.497], [8.01, 6.645, 18.272], [4.571, 3.811, 23.641], [6.333, 9.285, 19.542], [2.821, 5.107, 23.271], [1.01, 1.506, 18.146], [1.072, 3.812, 23.643], [6.323, 10.358, 23.268], [9.822, 1.328, 21.882], [6.322, 3.857, 21.686], [2.869, 7.962, 18.396], [4.574, 9.063, 23.638], [4.571, 1.003, 23.693], [5.123, 1.335, 15.884], [2.82, 3.856, 21.686], [1.03, 6.682, 18.43], [2.822, 10.358, 23.268], [8.045, 10.484, 19.648], [6.319, 5.107, 23.27], [9.826, 4.114, 19.581], [9.868, 8.403, 14.792], [1.08, 5.212, 19.833], [2.822, 1.329, 21.879], [6.231, 5.384, 17.992], [8.07, 7.693, 22.168], [9.825, 9.108, 21.682], [1.067, 10.539, 19.619], [8.08, 2.704, 20.014], [9.822, 10.355, 23.27], [0.71, 4.486, 15.735], [2.823, 6.58, 21.881], [2.841, 5.407, 17.964], [4.578, 2.737, 19.997], [1.071, 7.693, 22.166], [1.08, 2.679, 19.974], [9.84, 2.727, 18.12], [8.063, 5.227, 19.743], [8.072, 9.062, 23.639], [8.071, 1.004, 23.698], [6.311, 4.064, 19.589], [2.69, 2.684, 17.963], [1.484, 7.142, 16.444], [9.823, 3.855, 21.688], [8.139, 1.514, 18.239], [9.784, 9.338, 19.489], [2.803, 4.029, 19.546], [9.813, 10.664, 17.764], [4.573, 2.444, 22.168], [2.823, 9.106, 21.684], [1.071, 6.253, 23.694], [4.571, 6.253, 23.695], [4.617, 6.605, 18.437], [1.072, 2.443, 22.17], [8.073, 3.813, 23.643], [6.504, 2.81, 17.97], [4.688, 7.924, 20.061], [8.068, 6.253, 23.697], [6.32, 6.579, 21.881], [0.98, 8.001, 20.022], [6.325, 9.108, 21.683], [1.071, 9.062, 23.637], [6.324, 1.331, 21.88], [1.073, 1.003, 23.696], [2.823, 9.492, 19.671], [9.821, 5.107, 23.272], [4.746, 9.391, 15.721], [4.603, 10.44, 19.691], [8.052, 7.959, 19.986], [8.074, 2.445, 22.171], [9.819, 6.58, 21.883], [7.198, 9.745, 15.292], [9.936, 6.397, 15.494], [6.154, 7.51, 15.086], [7.447, 3.781, 15.762], [1.895, 9.731, 15.237], [9.754, 7.95, 18.021], [1.483, 6.621, 13.941], [7.789, 6.344, 16.166], [1.033, 8.905, 13.484], [4.249, 6.977, 16.342], [8.85, 4.775, 14.144], [8.205, 1.796, 16.178], [0.829, 1.709, 15.836], [2.796, 10.472, 17.654], [3.168, 1.05, 14.826], [4.578, 1.517, 18.156], [9.381, 10.464, 15.471], [2.607, 3.182, 14.685], [2.812, 5.418, 15.53], [4.534, 5.2, 19.877]]}, "notes_on_the_results": {"known_limit": "Where our DFT code holds a lanthanide's 4f shell in the core, it uses pslibrary's PAW files with an added f projector. That projector was set by agreement with VASP, so a repeat in VASP isn't wholly independent. "}, "run_times": ["melt and quench of 2 cells with the learned potential PET-MAD, 64 runs (164 atoms): 2,140 to 5,360 s each on 4 vCPUs (AMD EPYC, Intel Xeon).", "r²SCAN relaxation in our DFT code, 128 runs (164 atoms): 125 to 1,209 s each on 16 vCPUs (AMD EPYC, Intel Xeon).", "HSE06 single point in our DFT code, 4 runs (164 atoms): 485 to 1,834 s each on 16 vCPUs (AMD EPYC, Intel Xeon)."]}